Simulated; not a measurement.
{"formula": "Ca2Sc4Sb3O2", "space_group": "I4/mmm", "property": "Mössbauer parameters", "of": {"nucleus": "121Sb"}, "method": {"name": "r²SCAN", "program": "dft", "known_error": "In our tests its isomer shifts missed 16 measured ones by 0.5 mm/s on average, and its quadrupole couplings missed 83 measured ones of various elements, three of them Sb's, by 10% in the median."}, "notes": ["The parameters are for atoms at rest. Velocities are for the γ ray of 37.13 keV. The coupling is eQVzz, for the ground level's tabulated quadrupole moment Q of −543 mb (Stone, IAEA, INDC(NDS)-0833, 2021). A site's number counts its element's sites in the structure's order.", "The hyperfine field rests on the calculated magnetic order, leaves out its orbital and dipolar parts, and isn't given as a value. At Sb in Pd₂MnSb it was 15% too large (Phys. Rev. C 13, OSTI 7362589).", "The isomer shift is against InSb, from the density at the nucleus by a straight line that is fitted to the measured shifts of 16 sites. In our tests that line put InSb itself at +0.47 mm/s, and not at zero. How well it ranks similar crystals hasn't been tested.", "Spin–orbit coupling is left out, which can move the gradients at and beside Sb. In our tests it moved some heavy elements' by next to nothing, and Bi's in Bi₂Se₃ by over half.", "The gradients are those of the magnetic state, whose order, uneven filling of the orbitals or slight distortion can give a site a gradient or an asymmetry that the structure's symmetry forbids."], "caution": "The crystal's structure or ground state is in some doubt; see the notes after the results.", "structure": {"cell": {"a": 4.394, "c": 24.333}, "sites": [["Ca", "4e", 0, 0, 0.3068], ["Sc", "8g", 0, 0.5, 0.0816], ["Sb", "2a", 0, 0, 0], ["Sb", "4e", 0, 0, 0.1718], ["O", "4e", 0, 0, 0.4089]], "relaxed_in": "r²SCAN", "starting_structure": "a calculated one from the Alexandria database"}, "values": {"sites": {"Sb1": {"isomer_shift_mm_per_s": 2.09, "quadrupole_coupling_mm_per_s": -1.78, "Vzz_1e21_V_per_m2": 4.06, "asymmetry": 0, "Vzz_axis": "along c", "contact_hyperfine_field_T": null}, "Sb2": {"isomer_shift_mm_per_s": 1.84, "quadrupole_coupling_mm_per_s": -1.74, "Vzz_1e21_V_per_m2": 3.96, "asymmetry": 0, "Vzz_axis": "along c (towards a neighbouring Ca)", "contact_hyperfine_field_T": null}}, "mean_isomer_shift_mm_per_s": 1.92}, "ground_state": {"method": "r²SCAN", "program": "dft", "energy_above_hull_meV_per_atom": 43, "magnetic_order": "ferromagnetic", "kind_of_order_is_decided_in_this_method": false}, "notes_on_the_results": {"notes": ["At Sb1 the calculation gives a contact hyperfine field of −4.8 T, counted as positive along the crystal's net spin moment.", "At Sb2 the calculation gives a contact hyperfine field of −0.3 T, counted as positive along the crystal's net spin moment.", "By Löwdin's projections, Sb1's valence shell holds 1.54 s and 4.16 p electrons, of which the p orbital along the axis of Vzz holds 1.33 electrons, and the two across it 1.42 each on average; Sb2's valence shell holds 1.55 s and 4.21 p electrons, of which the p orbital along the axis of Vzz holds 1.40 electrons, and the two across it 1.40 each on average. These counts move charge from anions to cations, so they compare only between sites with like neighbours, and to about 0.03 electron. In our tests an imbalance of under 0.2 electron followed the gradient poorly. In a few test crystals an s electron was worth about −19 mm/s of shift, and a p electron +1.", "The remaining notes are on the crystal's structure and ground state.", "The magnetic order is undecided, since the lowest states are too close to rank with confidence. DFT often gives a metal weak moments that the real one lacks, so this one's may not be real."]}, "run_times": {"this_property": ["r²SCAN single point with electric field gradients, 2 runs (11 atoms, spin-polarised): 21 s (400 k-points) and 22 s (800 k-points) on 16 vCPUs (AMD EPYC).", "r²SCAN single point (11 atoms, 400 k-points, spin-polarised): 16 s on 16 vCPUs (AMD EPYC).", "Together these used 16 vCPU-minutes."]}}